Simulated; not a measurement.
{"formula": "Tc", "space_group": "P6_3/mmc", "property": "relaxed structure and ground state", "method": {"name": "RPBE", "program": "dft", "in_general": "The crystal is relaxed with density functional theory in a plane-wave PAW code, using RPBE, a GGA functional, with spin. DFT starts from a learned potential's guess (PET-MAD or PET-OMat) where that lies near the starting structure, and from the starting structure too where the guess goes far. A few collinear magnetic orders are tried wherever a moment survives, and the relaxation keeps the starting symmetry unless such an order lowers it. All this is at 0 K, for perfectly ordered crystals, without zero-point energy, spin–orbit coupling, a Hubbard U or long-range dispersion forces."}, "notes": ["Technetium has no stable isotope, so this crystal is radioactive."], "structure": {"cell": {"a": 2.764, "c": 4.422}, "sites": [["Tc", "2c", "1/3", "2/3", 0.25]], "relaxed_in": "RPBE", "starting_structure": "a measured one from the Crystallography Open Database", "before_relaxation": {"space_group": "P6_3/mmc", "cell": {"a": 2.74, "c": 4.398}, "sites": [["Tc", "2c", "1/3", "2/3", 0.25]]}}, "values": {"volume_Å3_per_atom": 14.63, "density_g_per_cm3": 11.11, "formation_energy_eV_per_atom": 0.0, "band_gap_eV": 0.0, "magnetic_order": "none"}, "measured": ["Measured at an unlisted temperature: a = 2.740 Å and c = 4.398 Å (Trzebiatowski and Rudzinski, Journal of the Less-Common Metals 6, 244, 1964; COD 1541062). The relaxed volume is 2.3% larger."], "notes_on_the_results": {"notes": ["Relaxed Tc: space group P6_3/mmc, 2 atoms in the primitive cell, 14.63 Å³ per atom, 11.11 g/cm³", "Neighbours: Tc has 12 Tc (6 at 2.73 and 6 at 2.76 Å) [anticuboctahedron].", "Formation energy: 0.000 eV per atom, from hcp Tc (space group P6_3/mmc).", "Magnetism: no moments. No lower state came from starting with parallel or opposed spins.", "Band gap (RPBE): none, so it is a metal. The density of states at the Fermi level, averaged over about 0.1 eV, is 0.99 per eV per atom."]}, "run_times": {"this_calculation": ["RPBE single point, 7 runs: from 1 s (2 atoms, 384 k-points, spin-polarised) to 20 s (4 atoms, 1,280 k-points, spin-polarised, light settings) on 4 vCPUs, summing to 51 s.", "RPBE relaxation, 2 runs (2 atoms): 8 s (3,888 k-points, 6 steps) and 13 s (8,640 k-points, 5 steps) on 4 vCPUs (AMD EPYC).", "RPBE single point with band energies (2 atoms, 1,764 k-points, bands at 502 k-points): 3 s on 4 vCPUs (AMD EPYC).", "Together these used 5.0 vCPU-minutes."]}}